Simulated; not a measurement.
{"formula": "KCrF3", "space_group": "C2/m", "property": "dielectric response", "method": {"name": "r²SCAN+U (U = 1 eV on Cr) finite displacements for the vibrations and the Born charges, by forces and Berry phases, and HSE06 perturbation theory for the electronic permittivity, at 0 K, in its magnetic order", "program": "dft", "known_error": "In our tests of this method on magnetic insulators in which HSE06 gave a value, most of them with a U, the electronic permittivity was typically 5% from the measured one (12 crystals, whose mean errors reached 10%), and the static one typically 7% (15, many measured at room temperature, whose mean errors reached 21%)."}, "notes": ["Perturbation theory here doesn't take r²SCAN with spin, so the electronic permittivity is HSE06's, on the same structure.", "The indices and the reflectance, at normal incidence, hold well below the gap and above the vibrations, and the polarisability is by Clausius and Mossotti's relation. A single permittivity is a mean over directions, and the single index and the reflectance follow from the mean electronic permittivity. The principal indices are listed lowest first, and the birefringence is their spread.", "Tensors have x along a and y in the plane of a and b, and a Born tensor is that of the atom at its site's listed position, with a row for each direction of the field. An element's sites are numbered in the structure's order.", "The listed frequencies are harmonic, at Γ and transverse, with each degenerate set given once. Stability away from Γ wasn't calculated.", "The remaining notes are on the crystal's structure and ground state.", "In our tests on five chlorides and bromides, the gap in r²SCAN with a U was up to 1.5 eV too narrow. We have tested no fluoride, whose gap may be several eV too narrow.", "r²SCAN+U can choose the wrong magnetic order, or give one to a crystal that really has none."], "caution": "The crystal's structure or ground state is in some doubt; see the notes after the results.", "structure": {"cell": {"a": 7.893, "b": 8.657, "c": 5.813, "beta": 132.88}, "sites": [["K", "4g", 0, 0.2477, 0], ["Cr", "2c", 0, 0, 0.5], ["Cr", "2d", 0, 0.5, 0.5], ["F", "4h", 0, 0.2278, 0.5], ["F", "4i", 0.2071, 0, 0.4138], ["F", "4i", 0.3127, 0, 0.0447]], "relaxed_in": "r²SCAN+U (U = 1 eV on Cr)", "starting_structure": "a measured one from the Crystallography Open Database"}, "values": {"static_permittivity": 6.96, "electronic_permittivity": 2.27, "ionic_permittivity": 4.69, "refractive_index": 1.51, "principal_refractive_indices": [1.478, 1.516, 1.523], "birefringence": 0.044, "reflectance_below_the_gap": 0.041, "electronic_polarisability_Å3_per_formula_unit": 5.16, "static_permittivity_tensor": [[6.72, 0, 0.16], [0, 6.65, 0], [0.16, 0, 7.5]], "electronic_permittivity_tensor": [[2.19, 0, 0], [0, 2.32, 0], [0, 0, 2.3]], "born_charges_e": [{"site": "K", "mean": 1.2, "tensor": [[1.17, 0, 0], [0, 1.24, 0], [-0.01, 0, 1.19]]}, {"site": "Cr1", "mean": 2.21, "tensor": [[2.26, 0, -0.15], [0, 2.49, 0], [-0.1, 0, 1.89]]}, {"site": "Cr2", "mean": 2.19, "tensor": [[2.28, 0, 0.06], [0, 1.83, 0], [-0.17, 0, 2.47]]}, {"site": "F1", "mean": -1.16, "tensor": [[-0.79, 0, 0.01], [0, -1.9, 0], [0, 0, -0.79]]}, {"site": "F2", "mean": -1.09, "tensor": [[-1.84, 0, 0], [0, -0.71, 0], [0, 0, -0.72]]}, {"site": "F3", "mean": -1.16, "tensor": [[-0.81, 0, 0.04], [0, -0.8, 0], [0.15, 0, -1.86]]}], "infrared_active_frequencies_cm-1": [109, 115, 136, 140, 157, 161, 210, 210, 219, 229, 230, 341, 467, 473, 509], "permittivity_that_each_adds": [0.99, 1.06, 0.73, 0.01, 0.0, 0.0, 0.38, 0.41, 0.25, 0.06, 0.1, 0.02, 0.23, 0.22, 0.23], "other_optical_frequencies_cm-1": [45, 54, 105, 114, 122, 128, 177, 219, 230, 347, 381, 503], "highest_polar_longitudinal_frequency_cm-1": 593}, "ground_state": {"method": "r²SCAN+U", "program": "dft", "energy_above_hull_meV_per_atom": 43, "magnetic_order": "antiferromagnetic"}, "notes_on_the_results": {"notes": ["Of the 4.69 that the ions add to the mean permittivity, 1.06 comes from the vibration at 115 cm⁻¹ (kinetic energy 72% K and 19% F), 0.99 from that at 109 cm⁻¹ (73% K, 16% F and 11% Cr) and 0.73 from that at 136 cm⁻¹ (72% K, 17% F and 11% Cr). The polar vibrations' mean frequency, weighted by what each adds and taken over inverse squares, is 142 cm⁻¹.", "The lowest optical vibration's kinetic energy is 97% F, and the highest one's 75% F and 25% Cr.", "The structure's symmetry forbids piezoelectricity.", "For comparison, the crystal was relaxed again and calculated wholly in PBEsol, with a U of 2.8 eV on Cr. Its volume there is 0.3% larger. Its gap on the k-mesh is then 2.38 eV. That gives a mean electronic permittivity of 2.62 and a static one of 8.05, with the lowest vibration at 36 cm⁻¹. That relaxation, and any run in PBEsol with phonons or Berry phases, count in this record's times, but not in its values.", "The remaining notes are on the crystal's structure and ground state.", "The lowest calculated mixture of competing phases rests on the fitted energy of Cr, with which that metal's compounds are usually off by 0.1 eV for each of its atoms, and seldom by over 0.3. Alloys and other metal-rich compounds of Cr are left out in r²SCAN+U, and one of them might lower the mixture."]}, "run_times": {"this_property": ["r²SCAN+U finite-difference Γ-point phonons with their ground state (20 atoms, 72 k-points, spin-polarised): 3.6 min on 16 vCPUs (AMD EPYC).", "r²SCAN+U single point with Berry-phase polarisation, 19 runs (20 atoms, 100 k-points, spin-polarised): 9 to 52 s each on 16 vCPUs, summing to 11 min.", "HSE06 single point (20 atoms, 18 k-points, spin-polarised): 2.2 min on 16 vCPUs (AMD EPYC).", "HSE06 DFPT permittivity and Born charges with their ground state (20 atoms, 18 k-points, further k-points of its own for the field's response, spin-polarised): 2.6 min on 32 vCPUs (Intel Xeon).", "PBEsol+U single point, 4 runs (20 atoms, spin-polarised): from 10 s (24 k-points, light settings) to 18 s (32 k-points) on 4 vCPUs (AMD EPYC), summing to 53 s.", "PBEsol+U single point (20 atoms, 144 k-points, spin-polarised): 13 s on 16 vCPUs (AMD EPYC).", "PBEsol+U search for the lowest filling of the orbitals, 2 runs (20 atoms, 8 k-points, spin-polarised, light settings): 9 to 11 s each on 4 vCPUs (AMD EPYC).", "PBEsol+U relaxation (20 atoms, 32 k-points, spin-polarised, 5 steps): 11 s on 16 vCPUs (AMD EPYC).", "PBEsol+U single point with band energies, 3 runs (20 atoms, 144 k-points, spin-polarised): from 11 s (bands at 25 k-points) to 22 s (bands at 77 k-points) on 16 vCPUs (AMD EPYC), summing to 47 s.", "PBEsol+U DFPT Γ-point phonons, permittivity and Born charges with their ground state (20 atoms, 60 k-points, further k-points of its own for the field's response, spin-polarised): 80 s on 16 vCPUs (AMD EPYC).", "Together these used 6.7 vCPU-hours."]}}